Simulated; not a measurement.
{"formula": "C12H24Si3", "space_group": "Fdd2", "property": "band gap under pressure", "method": {"name": "r²SCAN+rVV10, from cells of slightly less and more volume with the shape and atoms relaxed, at 0 K", "program": "dft", "known_error": "In our tests of r²SCAN on nine mostly stiff crystals without moments, the gap's dE/d ln V was on average 1.0 eV from the measured one and its dE/dP 7 meV per GPa, though a soft crystal's error per GPa can be many times that."}, "notes": ["Its molecules, chains or layers are only weakly bound to one another, so the modulus, and any slope per GPa, is rough.", "The remaining notes are on the crystal's structure and ground state.", "In a crystal of molecules, the gap in r²SCAN+rVV10 was typically 35 to 45% narrower than by G₀W₀ in our tests."], "caution": "Some of these results are doubtful; see the notes after them.", "values": {"gap_slope_with_pressure_meV_per_GPa": -103, "gap_slope_with_log_volume_eV": 0.87, "least_direct_gap_slope_with_log_volume_eV": 0.78, "hydrostatic_bulk_modulus_GPa": 8.4}, "structure": {"cell": {"a": 18.302, "b": 30.57, "c": 5.721}, "sites": [["Si", "8a", 0, 0, 0], ["Si", "16b", 0.0657, 0.1753, 0.7759], ["C", "16b", -0.006, 0.1563, 0.984], ["C", "16b", 0.0269, 0.2129, 0.5512], ["C", "16b", 0.0459, 0.0416, 0.1867], ["C", "16b", 0.0672, 0.4732, 0.3109], ["C", "16b", 0.1137, 0.4548, 0.1935], ["C", "16b", 0.1098, 0.127, 0.636], ["H", "16b", 0.0046, 0.0588, 0.2898], ["H", "16b", 0.0067, 0.243, 0.631], ["H", "16b", 0.019, 0.3027, -0.038], ["H", "16b", 0.0186, 0.141, 0.1375], ["H", "16b", 0.0411, 0.3171, 0.544], ["H", "16b", 0.0404, 0.3682, 0.3988], ["H", "16b", 0.0676, 0.2212, 0.4188], ["H", "16b", 0.0686, 0.1058, 0.5572], ["H", "16b", 0.0764, 0.0655, 0.084], ["H", "16b", 0.0831, 0.0256, 0.3094], ["H", "16b", 0.1023, 0.3869, 0.7486], ["H", "16b", 0.1098, 0.3575, 0.0132]], "relaxed_in": "r²SCAN+rVV10", "starting_structure": "a measured one from the Crystallography Open Database"}, "ground_state": {"method": "r²SCAN+rVV10", "program": "dft", "energy_above_hull_meV_per_atom": 142, "band_gap_eV": 4.95, "magnetic_order": "none"}, "notes_on_the_results": {"notes": ["With 2% less and more volume (steps of 0.02 in ln V), and the shape and atoms relaxed, the pressure changes by +0.18 and −0.15 GPa, which is a bulk modulus of 8.4 GPa. Each 1% of volume changes a by 0.24%, b by 0.63% and c by 0.12%.", "The r²SCAN+rVV10 gap changes by −18 meV when squeezed and by +17 meV when stretched, so dE/d ln V is 0.87 eV and dE/dP is −102.7 meV per GPa.", "The least direct gap changes by −16 meV when squeezed and by +15 meV when stretched, so its dE/d ln V is 0.78 eV and its dE/dP is −92.6 meV per GPa.", "A slope of under 1 eV in the volume is within the method's error, so even its sign is unsure.", "The remaining notes are on the crystal's structure and ground state.", "Its volume ends 8% smaller than in the measured structure from which it began. The calculation leaves out thermal and zero-point expansion."]}, "run_times": {"this_property": ["r²SCAN+rVV10 relaxation in a fixed cell, 6 runs (78 atoms, 81 k-points): from 25 s (1 step) to 2.2 min (5 steps) on 16 vCPUs, summing to 8.8 min.", "r²SCAN+rVV10 single point with band energies, 3 runs (78 atoms, 20 k-points, bands at 26 k-points): 32 to 55 s each on 16 vCPUs (Intel Xeon), summing to 2.3 min.", "Together these used 3.0 vCPU-hours."]}}